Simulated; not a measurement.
{"formula": "Bi3FeMo2O12", "space_group": "C2/c", "property": "relaxed structure and ground state", "method": {"name": "r²SCAN+D4", "program": "dft", "in_general": "The crystal is relaxed with density functional theory in a plane-wave PAW code, using r²SCAN+D4, with spin. That is r²SCAN, a meta-GGA functional, with the D4 correction for dispersion forces. DFT starts from a learned potential's guess (PET-MAD or PET-OMat) where that lies near the starting structure, and from the starting structure too where the guess goes far. A few collinear magnetic orders are tried wherever a moment survives, and the relaxation keeps the starting symmetry unless such an order lowers it. All this is at 0 K, for perfectly ordered crystals, without zero-point energy, spin–orbit coupling or a Hubbard U. D4 adds an attraction between pairs of atoms, whose strength goes by their elements, their numbers of neighbours and their estimated charges, and a term for triples. For many elements the pairs' strength can change abruptly with the number of neighbours, which put steps of up to 40 meV per atom in the energies of their measured crystals as we scaled the cells. Such steps turned up with Be, Na, Mg, K, Ca, Cr, Mn, Fe, Co, Ni, Rb, Sr, Tc, Ru, Pd, In, Sn, Cs, Ba, Eu, Re, Os, Tl and Pb, though seldom with some of them. Smaller ones, of up to about 7 meV per atom, also turned up with some of the other elements, most often Mo and W."}, "notes": ["The dispersion term of r²SCAN+D4 can change abruptly with an atom's number of neighbours. As we scaled measured crystals' cells, this put steps of up to 39 meV per atom in the energies of some with Fe. We didn't check this crystal or its elements' references for such a step. One could make its cell and energy wrong."], "caution": "Some of these results are doubtful; see the notes after them.", "values": {"volume_Å3_per_atom": 13.67, "density_g_per_cm3": 7.2, "formation_energy_eV_per_atom": -1.827, "band_gap_eV": 2.23, "magnetic_order": "antiferromagnetic", "net_spin_moment_μB_per_formula_unit": 0.0, "largest_atomic_spin_moment_μB": 3.74}, "structure": {"cell": {"a": 16.884, "b": 11.604, "c": 5.266, "beta": 107.5}, "sites": [["Bi", "4e", 0, 0.1518, 0.25], ["Bi", "8f", 0.1514, 0.387, 0.4064], ["Fe", "4e", 0, 0.6212, 0.25], ["Mo", "8f", 0.1683, 0.1268, 0.923], ["O", "8f", 0.0497, 0.2944, 0.5284], ["O", "8f", 0.0877, 0.4574, 0.0028], ["O", "8f", 0.0914, 0.0454, 0.694], ["O", "8f", 0.1153, 0.2084, 0.1174], ["O", "8f", 0.2174, 0.2119, 0.7396], ["O", "8f", 0.2463, 0.0407, 0.1432]], "relaxed_in": "r²SCAN+D4", "starting_structure": "a calculated one from the Materials Project", "before_relaxation": {"space_group": "C2/c", "cell": {"a": 17.137, "b": 11.834, "c": 5.348, "beta": 107.61}, "sites": [["Bi", "4e", 0, 0.1559, 0.25], ["Bi", "8f", 0.1519, 0.3876, 0.41], ["Fe", "4e", 0, 0.6181, 0.25], ["Mo", "8f", 0.1681, 0.1284, 0.9244], ["O", "8f", 0.0498, 0.2967, 0.5293], ["O", "8f", 0.0879, 0.4585, 0.0076], ["O", "8f", 0.0904, 0.0475, 0.6969], ["O", "8f", 0.1158, 0.2095, 0.1231], ["O", "8f", 0.2167, 0.2124, 0.737], ["O", "8f", 0.247, 0.0416, 0.1417]]}}, "notes_on_the_results": {"notes": ["Relaxed Bi₃FeMo₂O₁₂: space group C2/c, 36 atoms in the primitive cell, 13.67 Å³ per atom, 7.20 g/cm³", "Neighbours: Bi1 has 8 O (4 at 2.20 to 2.35 and 4 at 2.68 to 2.82 Å). Bi2 has 8 O at 2.23 to 2.80 Å. Fe has 4 O at 1.90 Å [FeO₄ tetrahedron, angles 102 to 123°]. Mo has 4 O at 1.75 to 1.82 Å [MoO₄ tetrahedron, angles 106 to 114°]. O1 and O2 have 1 Fe at 1.90 Å and 2 Bi at 2.20 to 2.28 Å. O3, O5 and O6 have 1 Mo at 1.75 to 1.78 Å and 2 Bi at 2.55 to 2.82 Å. O4 has 1 Mo at 1.82 Å and 2 Bi at 2.35 and 2.53 Å. The shortest Bi–Fe distance is 3.55 Å, Bi–Bi 3.66 Å, Bi–Mo 3.75 Å, Fe–Fe 3.85 Å, Mo–Mo 3.89 Å and Fe–Mo 3.99 Å.", "Formation energy: −1.827 eV per atom, from rhombohedral Bi (space group R-3m), ferromagnetic bcc Fe (space group Im-3m), bcc Mo (space group Im-3m) and O₂ molecules.", "Magnetism: antiferromagnetic, with no net moment. Spins are opposed in half of the Fe–Fe pairs at 3.85 Å and in all at 5.27 Å. The spins form (1 1 −1) layers 1.2 to 3.6 Å apart, two up and two down. The moments within atomic spheres, whose radii are about 0.4 of each atom's shortest bond and so grow with it, are Fe ±3.74, O1 ±0.14, O2 ±0.14 μB.", "This is the lowest state found from ten collinear starts. On the structure relaxed from parallel spins, rougher runs with fewer k-points give the states these energies in meV per Fe, by the share of Fe–Fe pairs that are opposed: this order (half at 3.85 Å and none at 8.59 Å), −6.6; half at 3.85 Å and half at 8.59 Å, −6.6; half at 3.85 Å and all at 8.59 Å, −6.5; all at 3.85 Å and all at 8.59 Å, −2.9; parallel, 0. With the full k-points, and relaxed only where that promised a gain, this state lies 6.6 meV per Fe below parallel spins. Relaxing this order promised next to no gain, so its structure is the one to which the parallel start relaxed. The list leaves out further states, from −2.8 up.", "Band gap (r²SCAN+D4): 2.23 eV. Whether it is direct is left open, since the calculated cell, of 72 atoms, is nearly 6 copies of a smaller one, whose bands it folds together. Spin–orbit coupling, which is left out, may narrow this gap. In our tests on 266 insulators with bismuth, pooled over methods from PBE and r²SCAN to hybrids and G₀W₀, it took 0.45 eV off the gap in the median, and up to 1.7."], "on_the_method": {"caveats": ["Whether it is direct is left open, since the calculated cell, of 72 atoms, is nearly 6 copies of a smaller one, whose bands it folds together. Spin–orbit coupling, which is left out, may narrow this gap. In our tests on 266 insulators with bismuth, pooled over methods from PBE and r²SCAN to hybrids and G₀W₀, it took 0.45 eV off the gap in the median, and up to 1.7."]}}, "run_times": {"this_calculation": ["The learned potential PET-OMat, first guess at the structure, which DFT may not use (36 atoms): 9 s on 4 vCPUs (Intel Xeon).", "r²SCAN+D4 single point, 13 runs (spin-polarised): from 7 s (36 atoms, 18 k-points, light settings) to 1.7 min (72 atoms, 48 k-points) on 16 vCPUs, summing to 4.8 min.", "r²SCAN+D4 single point, 3 runs (36 atoms, 12 k-points, light settings): from 8 s to 18 s (spin-polarised) on 4 vCPUs (AMD EPYC), summing to 39 s.", "r²SCAN+D4 relaxation (36 atoms, 24 k-points, spin-polarised, 8 steps): 43 s on 16 vCPUs (AMD EPYC).", "r²SCAN+D4 single point with band energies, 3 runs (72 atoms, 48 k-points, spin-polarised): from 2.4 min (bands at 36 k-points) to 2.5 min (bands at 45 k-points) on 16 vCPUs (AMD EPYC), summing to 7.3 min.", "Together these used 3.5 vCPU-hours."]}}